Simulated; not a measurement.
{"formula": "TiNi6Al", "space_group": "P4/mmm", "property": "Bader charges", "method": {"name": "r²SCAN, with Bader's analysis of the density", "program": "our DFT code", "known_error": "In our tests on over 100 crystals, our DFT code's and VASP's mean charges of an element differed by 0.01 e in the median, and by about 0.3 e at most, in perchlorates, where our DFT code's match a calculation with all the electrons."}, "notes": ["Sites are numbered by element in the order of the structure's list, and are given only where an element's atoms differ by 0.05 e or more.", "A Bader charge is not an oxidation state: in a salt it's usually smaller, and in an alloy it also counts how the atoms share the space.", "Our own script averages the atoms' charges, and gives any maximum of the density on a bond between two like atoms of a non-metal or metalloid to those atoms.", "Electrons between the atoms, as in an electride, count as an atom's unless the density has a maximum there."], "caution": "The crystal's structure or ground state is in some doubt; see the notes after the results.", "values": {"mean_charges_e": {"Ti": 1.46, "Ni": -0.58, "Al": 2.02}, "charges_of_unlike_sites_e": {"Ni1": -0.47, "Ni2": -0.66, "Ni3": -0.59}, "mean_basin_volumes_Å3": {"Ti": 8.7, "Ni": 12.6, "Al": 5.1}}, "structure": {"cell": {"a": 3.561, "c": 7.034}, "sites": [["Ti", "1a", 0, 0, 0], ["Ni", "1c", 0.5, 0.5, 0], ["Ni", "1d", 0.5, 0.5, 0.5], ["Ni", "4i", 0, 0.5, 0.253], ["Al", "1b", 0, 0, 0.5]], "relaxed_in": "r²SCAN", "starting_structure": "a calculated one from the Materials Project"}, "ground_state": {"method": "r²SCAN", "program": "our DFT code", "energy_above_hull_meV_per_atom": 0, "magnetic_order": "ferromagnetic", "kind_of_order_is_decided_in_this_method": false}, "notes_on_the_results": {"notes": ["The remaining notes are on the crystal's structure and ground state.", "The magnetic order is undecided, since the lowest states are too close to rank with confidence. DFT often gives a metal weak moments that the real one lacks, so this one's may not be real."]}, "run_times": {"this_property": ["Our DFT code, r²SCAN single point with Bader charges (8 atoms, 968 k-points, spin-polarised): 80 s on 4 vCPUs (AMD EPYC)."]}}